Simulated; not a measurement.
{"formula": "SrCaSn6", "space_group": "P-6m2", "property": "electric field gradients and quadrupole couplings", "method": {"name": "r²SCAN", "program": "dft", "known_error": "In our tests on 74 crystals, 83 quadrupole couplings of various elements lay typically 10% from the measured ones, and within 25% four times in five, though small ones can be far off."}, "notes": ["The gradients are for atoms at rest. Vzz is the tensor's principal value of largest size. A coupling is the size of eQVzz/h, for the isotope's tabulated quadrupole moment Q (Stone, IAEA, INDC(NDS)-0833, 2021). A site's number counts its element's sites in the structure's order.", "Spin–orbit coupling is left out, which can move the gradients at and beside Sn. In our tests it moved some heavy elements' by next to nothing, and Bi's in Bi₂Se₃ by over half.", "The remaining notes are on the crystal's structure and ground state.", "r²SCAN puts grey tin, the reference for Sn, about 0.1 eV per atom too far below white tin, the metal (against the real difference in Mehl et al., arXiv:2010.07168). So a metal's formation energy can be about 0.1 eV too high for each Sn atom, as our fit to measured intermetallics also finds, with a wide scatter. That changes its energy above the hull only where elemental Sn is a competing phase."], "caution": "Some of these results are doubtful; see the notes after them.", "structure": {"cell": {"a": 6.892, "c": 5.549}, "sites": [["Sr", "1a", 0, 0, 0], ["Ca", "1d", "1/3", "2/3", 0.5], ["Sn", "3j", 0.5143, 0.4857, 0], ["Sn", "3k", 0.8159, 0.1841, 0.5]], "relaxed_in": "r²SCAN", "starting_structure": "a calculated one from the Alexandria database"}, "values": {"sites": {"Sr": {"Vzz_1e21_V_per_m2": 2.57, "asymmetry": 0.0, "isotope": "87Sr", "quadrupole_coupling_size_MHz": 18.9, "highest_NQR_line_MHz": 3.16}, "Ca": {"Vzz_1e21_V_per_m2": 0.83, "asymmetry": 0.0, "Vzz_axis": "along c", "isotope": "43Ca", "quadrupole_coupling_size_MHz": 0.822, "highest_NQR_line_MHz": 0.176}, "Sn1": {"Vzz_1e21_V_per_m2": -6.92, "asymmetry": 0.42}, "Sn2": {"Vzz_1e21_V_per_m2": 5.46, "asymmetry": 0.9}}}, "ground_state": {"method": "r²SCAN", "program": "dft", "energy_above_hull_meV_per_atom": 91, "magnetic_order": "none"}, "notes_on_the_results": {"notes": ["At Sr, Sn1 and Sn2, a coarser mesh of k-points may change the gradient by up to a quarter, or by 0.04 × 10²¹ V/m² where it is small.", "Where the asymmetry is near 1, Vzz's sign and axis say little.", "The remaining notes are on the crystal's structure and ground state.", "Another structure of this formula, one built by analogy with a form of SrCaPb₆, in space group P4/mmm, lies 21 meV per atom below the crystal."]}, "run_times": {"this_property": ["r²SCAN single point with electric field gradients (8 atoms, 2,160 k-points): 23 s on 16 vCPUs (Intel Xeon).", "r²SCAN single point with electric field gradients (8 atoms, 972 k-points): 48 s on 4 vCPUs (Intel Xeon).", "Together these used 9.3 vCPU-minutes."]}}